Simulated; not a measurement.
{"formula": "C3H3NOS2", "space_group": "P2_1/c", "property": "refractive index and optical absorption", "method": {"name": "r²SCAN+rVV10 by independent particles, moved to HSE06's gap, without excitons, local fields, phonons or spin–orbit coupling", "program": "dft", "known_error": "In our tests on three crystals of molecules or rare-gas atoms the refractive index was 6 to 9% too high, partly because their relaxed cells are denser than the measured ones."}, "notes": ["Local fields, which are strong in a molecule or a molecular ion, would lower the index most along its bonds, and can halve the birefringence, though they hardly changed a carbonate's.", "The onsets rest on HSE06's gap, which is too narrow in such crystals, and leave out excitons, which lower a real edge and so take back much of that error, or reverse it. In our two tests, that gap lay 0.3 and 0.4 eV above the measured edge of absorption.", "The remaining notes are on the crystal's structure and ground state.", "In a crystal of molecules, the gap in r²SCAN+rVV10 was typically 35 to 45% narrower than by G₀W₀ in our tests."], "values": {"refractive_index_at_long_wavelengths": 1.92, "electronic_permittivity": 3.67, "refractive_index_at_589_nm": 2.0, "refractive_index_at_589_nm_by_polarisation": {"at 5° from c": 1.73, "along b": 1.93, "nearly perpendicular to the bc plane": 2.3}, "birefringence_at_long_wavelengths": 0.466, "birefringence_at_589_nm": 0.575, "abbe_number": 13, "onset_of_direct_absorption_at_1_per_μm_eV": 3.54, "onset_above_band_gap_eV": 0.12, "onset_of_direct_absorption_at_10_per_μm_eV": 3.62, "direct_absorption_at_589_nm_per_μm": 0, "efficiency_of_an_ideal_solar_cell_0.5_μm_thick_by_direct_absorption_percent": 1.2}, "structure": {"cell": {"a": 7.147, "b": 7.484, "c": 10.767, "beta": 117.21}, "sites": [["C", "4e", 0.0051, 0.1247, 0.3646], ["C", "4e", 0.2293, 0.6625, 0.6281], ["C", "4e", 0.384, 0.7087, 0.2304], ["H", "4e", 0.0978, 0.1405, 0.9849], ["H", "4e", 0.4825, 0.7245, 0.8294], ["H", "4e", 0.486, 0.6556, 0.1884], ["O", "4e", 0.2783, 0.5256, 0.5885], ["N", "4e", 0.0262, 0.7187, 0.5828], ["S", "4e", 0.2316, 0.5325, 0.2548], ["S", "4e", 0.2381, 0.0345, 0.4096]], "relaxed_in": "r²SCAN+rVV10", "starting_structure": "a measured one from the Crystallography Open Database"}, "ground_state": {"method": "r²SCAN+rVV10", "program": "dft", "energy_above_hull_meV_per_atom": 171, "magnetic_order": "none"}, "notes_on_the_results": {"notes": ["Every transition is moved up by 0.74 eV, which makes the least direct gap 3.43 eV, as in HSE06. That is also its band gap.", "The transition across r²SCAN+rVV10's least direct gap, at Γ, is forbidden or nearly so: its Kane energy 2|p|²/m is under 0.01 eV. The first transition at that point whose mean Kane energy is 1 eV or more lies 0.32 eV higher.", "Some polarisation reaches 1 per μm at 3.51 eV, and at 3.64 eV all of them do, a spread of 0.14 eV. The first polarisation lies perpendicular to the bc plane and the last at 8° from c, 80° apart.", "Up to 10 eV, the mean ε₂, smoothed by 0.1 eV, has peaks of 4.0 at 4.4 eV, 3.5 at 5.1 eV and 2.6 at 7.1 eV."]}, "run_times": {"this_property": ["HSE06 single point with band energies (40 atoms, 24 k-points, bands at 4 k-points): 22 s on 32 vCPUs (AMD EPYC).", "r²SCAN+rVV10 single point with independent-particle optics (40 atoms, 36 k-points, 189 bands, k·p interpolation between the k-points): 31 s on 16 vCPUs (AMD EPYC).", "r²SCAN+rVV10 single point with independent-particle optics (40 atoms, 36 k-points, 1 k-point for the optics, 61 empty bands): 22 s on 16 vCPUs (AMD EPYC).", "Together these used 26 vCPU-minutes."]}}